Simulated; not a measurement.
{"formula": "YNi2Zn2", "space_group": "I4/mmm", "property": "plasma frequency and Fermi velocity", "method": {"name": "r²SCAN", "program": "The DFT code and BoltzTraP2 26.3.1", "known_error": "In our tests on 28 metals, its plasma frequencies missed the measured ones by 13% in the median and were mostly too high, most of all in the magnets Fe and FeSn, at 1.7 and 2.6 times the measured."}, "notes": ["BoltzTraP2 interpolated the bands from 918 irreducible k-points. The sums over the Fermi surface are at 300 K, without spin–orbit coupling. The plasma frequency is Drude's, unscreened. All electrons are taken to have one mean free path λ, which isn't calculated. Correlations that make electrons heavier are left out."], "values": {"plasma_frequency_eV": 4.36, "rms_fermi_velocity_1e5_m_per_s": 4.77, "resistivity_times_mean_free_path_1e-16_ohm_m2": 12.9, "lowest_plasma_frequency_eV": 2.82, "highest_plasma_frequency_eV": 4.96, "resistivity_times_mean_free_path_along_best_axis_1e-16_ohm_m2": 9.95, "resistivity_times_mean_free_path_along_worst_axis_1e-16_ohm_m2": 31.9}, "structure": {"cell": {"a": 3.935, "c": 20.351}, "sites": [["Y", "4e", 0, 0, 0.1284], ["Ni", "4d", 0, 0.5, 0.25], ["Ni", "4e", 0, 0, 0.4323], ["Zn", "4c", 0, 0.5, 0], ["Zn", "4e", 0, 0, 0.3158]], "relaxed_in": "r²SCAN", "starting_structure": "a calculated one from the Alexandria database"}, "ground_state": {"method": "r²SCAN", "program": "dft", "energy_above_hull_meV_per_atom": 65, "magnetic_order": "none"}, "notes_on_the_results": {"notes": ["The plasma frequency is 4.96 eV in the ab plane and 2.82 along c, with a root mean square of 4.36. On their own k-mesh, these sums have 0.50 states per eV and atom at the Fermi level.", "The resistivity times λ is 9.95 × 10⁻¹⁶ Ω m² in the ab plane and 31.9 along c, with a harmonic mean of 12.9."]}, "run_times": {"this_property": ["r²SCAN single point with band energies (10 atoms, 288 k-points, bands at 65 k-points): 20 s on 4 vCPUs (AMD EPYC).", "r²SCAN single point with band energies, 6 runs (10 atoms, 288 k-points): from 11 s (bands at 157 k-points) to 23 s (bands at 320 k-points) on 16 vCPUs (AMD EPYC), summing to 1.7 min.", "BoltzTraP2, band interpolation and Boltzmann transport, 4 runs (10 atoms, 11 bands): from 4 s (65 irreducible k-points) to 15 s (918 irreducible k-points) on 4 vCPUs (AMD EPYC), summing to 32 s.", "Together these used 31 vCPU-minutes."]}}